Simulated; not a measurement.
{"formula": "Ag2SiSe3", "space_group": "Cc", "property": "spin–orbit splittings at the band edges", "method": {"name": "r²SCAN with spin–orbit coupling", "program": "dft", "known_error": "In our tests on 11 semiconductors with no atom heavier than tellurium, r²SCAN's split-off energies were typically 5% under the measured ones (in Carrier and Wei, arXiv:cond-mat/0403409), while its gaps are usually too narrow, and its spin splittings have had only one test against measurement (Sakano et al., arXiv:1205.3005)."}, "notes": ["The bands, and so the gap, were made self-consistent with spin–orbit coupling, with no atom moved.", "Coordinates of k are in the reciprocal axes of the conventional cell.", "The remaining notes are on the crystal's structure and ground state.", "r²SCAN+rVV10 puts Cu's and Ag's filled d levels too high, so such a compound's gap is typically 0.6 to 1.1 eV too narrow, and can close."], "caution": "The crystal's structure or ground state is in some doubt; see the notes after the results.", "structure": {"cell": {"a": 6.525, "b": 12.855, "c": 6.593, "beta": 91.05}, "sites": [["Ag", "4a", 0.1171, 0.1327, 0.1661], ["Ag", "4a", 0, 0.2659, 0.5], ["Si", "4a", 0.5052, 0.0734, 0.5328], ["Se", "4a", 0.1658, 0.439, 0.3517], ["Se", "4a", 0.1146, 0.2755, 0.8966], ["Se", "4a", 0.1638, 0.0666, 0.5377]], "relaxed_in": "r²SCAN+rVV10", "starting_structure": "a calculated one from the Open Quantum Materials Database"}, "values": {"r²SCAN_gap_without_the_coupling_eV": 1.49, "r²SCAN_gap_with_the_coupling_eV": 1.48, "valence_top_at": "near k = (0.42, 0, 0)", "conduction_bottom_at": "Γ", "valence_spin_splitting_meV": 17, "conduction_spin_splitting_meV": 0, "conduction_spin_splitting_coefficient_α_eV_Å": 0.15}, "ground_state": {"method": "r²SCAN+rVV10", "program": "dft", "energy_above_hull_meV_per_atom": 10, "magnetic_order": "none"}, "notes_on_the_results": {"notes": ["Without the coupling, neither edge is a threefold level that lies clear of the other bands, so no split-off energy is given.", "Spins at the valence edge: the band's two branches lie 17 meV apart, with their spins along [0 1 0]. The edge is a valley away from the k-points at which time reversal makes them meet, so it has no linear coefficient. Of such points the band comes nearest to the edge at the zone-boundary point k = (0.5, 0.5, −0.5), 57 meV lower, near which its branches part by 2αk, with α of 0.08 eV Å roughly along [3 −1 −1] and 0.05 across it.", "Spins at the conduction edge: the band's two branches lie within 1 meV of each other. Near Γ they part by 2αk, with a linear coefficient α of 0.15 eV Å roughly along [1 0 −3], 0.09 along [0 1 0], and next to nothing at right angles to both. The spins mix Rashba's pattern with Dresselhaus's. Their component along any one axis makes up at most 72% of their squared length, with each direction of k weighted by its splitting squared. Rashba's pattern makes up 78% of the spins' squared length, with the same weights.", "The remaining notes are on the crystal's structure and ground state.", "The crystal's relaxation moved far from the starting structure."]}, "run_times": {"this_property": ["r²SCAN single point, 2 runs (12 atoms): 12 s (36 k-points) and 37 s (144 k-points) on 4 vCPUs (AMD EPYC).", "r²SCAN single point with band energies (12 atoms, 36 k-points, bands at 92 k-points): 15 s on 16 vCPUs (AMD EPYC).", "r²SCAN single point with band energies (12 atoms, 36 k-points, bands at 30 k-points): 27 s on 4 vCPUs (AMD EPYC).", "r²SCAN+SOC single point with band energies (12 atoms, 36 k-points, with a search for the band edges over many further k-points): 65 s on 16 vCPUs (AMD EPYC).", "Together these used 26 vCPU-minutes."]}}